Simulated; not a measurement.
{"formula": "Zr8CO3", "space_group": "C2/m", "property": "plasma frequency and Fermi velocity", "method": {"name": "r²SCAN", "program": "The DFT code and BoltzTraP2 26.3.1", "known_error": "In our tests on 28 metals, its plasma frequencies missed the measured ones by 13% in the median and were mostly too high, most of all in the magnets Fe and FeSn, at 1.7 and 2.6 times the measured."}, "notes": ["BoltzTraP2 interpolated the bands from 2200 irreducible k-points. The sums over the Fermi surface are at 300 K, without spin–orbit coupling. The plasma frequency is Drude's, unscreened. All electrons are taken to have one mean free path λ, which isn't calculated. Correlations that make electrons heavier are left out."], "structure": {"cell": {"a": 10.484, "b": 6.582, "c": 7.734, "beta": 132.49}, "sites": [["Zr", "4i", 0.0388, 0, 0.3293], ["Zr", "4i", 0.4631, 0, 0.6664], ["Zr", "8j", 0.2071, 0.2469, 0.1643], ["C", "2a", 0, 0, 0], ["O", "2b", 0, 0.5, 0], ["O", "4f", 0.25, 0.25, 0.5]], "relaxed_in": "r²SCAN", "starting_structure": "a calculated one from the Alexandria database"}, "values": {"plasma_frequency_eV": 2.68, "rms_fermi_velocity_1e5_m_per_s": 2.73, "resistivity_times_mean_free_path_1e-16_ohm_m2": 21.1, "lowest_plasma_frequency_eV": 2.23, "highest_plasma_frequency_eV": 3.39, "resistivity_times_mean_free_path_along_best_axis_1e-16_ohm_m2": 14.4, "resistivity_times_mean_free_path_along_worst_axis_1e-16_ohm_m2": 30.3}, "ground_state": {"method": "r²SCAN", "program": "dft", "energy_above_hull_meV_per_atom": 68, "magnetic_order": "none"}, "notes_on_the_results": {"notes": ["The plasma frequency is 3.39 eV at 4° from a, 2.26 at 4° from the normal to the ab plane and 2.23 along b, with a root mean square of 2.68. On their own k-mesh, these sums have 0.61 states per eV and atom at the Fermi level.", "The resistivity times λ is 14.4 × 10⁻¹⁶ Ω m² at 3° from a, 25.0 at 3° from the normal to the ab plane and 30.3 along b, with a harmonic mean of 21.1."]}, "run_times": {"this_property": ["r²SCAN single point with band energies, 7 runs (12 atoms, 245 k-points): from 15 s (bands at 106 k-points) to 61 s (bands at 2,200 k-points) on 16 vCPUs (AMD EPYC), summing to 3.1 min.", "BoltzTraP2, band interpolation and Boltzmann transport, 4 runs (12 atoms, 6 bands): from 3 s (106 irreducible k-points) to 24 s (2,200 irreducible k-points) on 4 vCPUs (AMD EPYC), summing to 36 s.", "Together these used 53 vCPU-minutes."]}}